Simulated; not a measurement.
{"formula": "ZrMnNi", "space_group": "Imma", "property": "Bader charges", "method": {"name": "r²SCAN, with Bader's analysis of the density", "program": "our DFT code", "known_error": "In our tests on over 100 crystals, our DFT code's and VASP's mean charges of an element differed by 0.01 e in the median, and by about 0.3 e at most, in perchlorates, where our DFT code's match a calculation with all the electrons."}, "notes": ["A Bader charge is not an oxidation state: in a salt it's usually smaller, and in an alloy it also counts how the atoms share the space.", "Our own script averages the atoms' charges, and gives any maximum of the density on a bond between two like atoms of a non-metal or metalloid to those atoms.", "Electrons between the atoms, as in an electride, count as an atom's unless the density has a maximum there.", "The remaining notes are on the crystal's structure and ground state.", "r²SCAN can give a metal moments that are too large, or that the real one lacks, and can choose the wrong order.", "r²SCAN's large moments on Mn made several metals' volumes over 5% too large in our tests."], "caution": "The crystal's structure or ground state is in some doubt; see the notes after the results.", "structure": {"cell": {"a": 5.054, "b": 5.158, "c": 7.013}, "sites": [["Zr", "4e", 0, 0.25, 0.6232], ["Mn", "4a", 0, 0, 0], ["Ni", "4c", 0.25, 0.25, 0.25]], "relaxed_in": "r²SCAN", "starting_structure": "a calculated one from the Alexandria database"}, "values": {"mean_charges_e": {"Zr": 1.25, "Mn": -0.24, "Ni": -1.01}, "mean_basin_volumes_Å3": {"Zr": 15.2, "Mn": 14.6, "Ni": 15.9}}, "ground_state": {"method": "r²SCAN", "program": "our DFT code", "energy_above_hull_meV_per_atom": 5, "magnetic_order": "ferrimagnetic"}, "notes_on_the_results": {"notes": ["The remaining notes are on the crystal's structure and ground state.", "Learned potentials relaxed some other structures of this formula and put them higher, and DFT didn't calculate them, so one may still be lower."]}, "run_times": {"this_property": ["Our DFT code, r²SCAN single point with Bader charges (6 atoms, 10×10×10 k-mesh, spin-polarised): 96 s on 4 vCPUs (Intel Xeon)."]}}